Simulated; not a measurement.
{"material": "I4/mcm Cr₅B₃(101) on Fm-3m Pt(100)", "family": "joints between two conductors", "design": {"substrate": "Pt", "film": "Cr5B3", "fit": 1}, "method": "One abrupt interface between two stoichiometric slabs in vacuum, at 0 K, with the film strained to the substrate. Indices are on the axes of each space group's standard setting. Each crystal was relaxed beforehand in r²SCAN+rVV10 in VASP. The learned potential PET-MAD ranked its faces and endings, and with D3 chose the arrangement, and but for magnetic metals and some other magnets set the film's thinning and inner displacements and each slab's far face, which DFT holds as they are. r²SCAN+rVV10 in our DFT code (PAW, 480 eV, dipole correction) relaxed up to 6 Å on each side of the interface, and the same atoms of each slab alone, for up to three pairs of endings. The values are those of the pair with the highest work of separation less the cost of its two cuts, which is the potential's less what the bare slabs gain in DFT.", "check_against_measurements": {"summary": "The works were compared with published values for 30 pairs. The 6 pairs of solid elements, whose values rest on estimated surface energies, were 0.27 J/m² off (root mean square), but the 24 of a metal on a carbide, nitride or boride, mostly measured as liquid drops and then raised by 28% (the median by which the solid metals' calculated surface energies exceed their liquids' measured surface tensions), were 1.3 J/m² too high on average, and their differences hardly beat predicting none (1.15 against 1.26 J/m²). The work functions of 41 faces, nearly all of elements, were 0.31 eV off, and 0.11 eV too low on average. Works between other compounds, and the distance, are unchecked. About a fifth of the library was added after this comparison: most of its magnets, ordered alloys and semimetals, every crystal of over 24 atoms, and those with Pr, Nd or a noble gas.", "properties": {"work of separation": {"bar": "missed, with an error in a change of 1.18 J/m², against a bar of 0.45 and 1.44 for predicting no change", "least_change_taken_as_resolved": "1.45 J/m²"}, "contact potential": {"bar": "missed, with an error in a change of 0.41 eV, against a bar of 0.30 and 0.82 for predicting no change", "least_change_taken_as_resolved": "0.45 eV"}}}, "warnings": ["Nothing tests how far the two crystals would react in time, or whether this interface could be grown. Other faces, endings or oxygen contents can give very different values."], "substrate": {"formula": "Pt", "space_group": "Fm-3m", "lattice_lengths_A": [3.935, 3.935, 3.935], "face": "(100)", "cells_in_the_ending": 1, "outer_planes_before_relaxing": "Pt, Pt at 2.0 Å", "bare_work_function_eV": 5.83}, "film": {"formula": "Cr5B3", "space_group": "I4/mcm", "lattice_lengths_A": [5.404, 5.404, 9.836], "face": "(101)", "cells_in_the_ending": 1, "outer_planes_before_relaxing": "Cr, B at 0.3 Å, Cr₃ at 0.9 Å, B at 1.4 Å", "on_the_relaxed_bare_face": "each element's outermost atom lies at a depth of 0.0 Å for Cr and 0.1 Å for B", "note": "The lattice lengths are the unstrained crystal's, and the bare levels the strained film's.", "bare_work_function_eV": 4.53}, "fit": "1 cell of Cr₅B₃(101) on 4 of Pt(100), with [010] along [011], in 31.0 Å² and 64 atoms; the film is strained by +3.0% and −0.8% in the plane and −0.2% along its normal", "values": {"work_of_separation_J_per_m2": 5.66, "shortest_distance_across_A": 2.03, "contact_potential_eV": -1.3}, "standard_errors": {"work_of_separation_J_per_m2": 0.02, "contact_potential_eV": 0.2, "shortest_distance_across_A": 0.05}, "definitions": {"work_of_separation_J_per_m2": "The energy to part the interface into two relaxed slabs, with the film still strained.", "shortest_distance_across_A": "The shortest distance between an atom of the substrate and one of the film.", "contact_potential_eV": "The film's work function less the substrate's, on the bare faces that join.", "standard_errors": "Rough allowances for tied endings, a field in a slab, charge in r²SCAN's bands or a semimetal's gap on the k-mesh. They aren't statistical, and leave out the method's own error."}, "search": ["the learned potential PET-MAD, with D3's dispersion, relaxed 30 placings of 3 pairs of endings, and has a work of separation of 5.67 J/m² for this one", "Cr₅B₃ ends, before relaxing and in one cell of its face, in Cr, B at 0.3 Å, Cr₃ at 0.9 Å, B at 1.4 Å"], "other_endings": ["in the same DFT with Cr₅B₃ ending in B, Cr₃ at 0.6 Å, B at 1.1 Å, Cr at 1.4 Å, which ranks 0.07 J/m² behind: contact potential −0.90 eV and work of separation 5.61 J/m², with a bare work function of 4.93 eV for Cr₅B₃ and B–Pt nearest across (its joined cell's furthest atom, of B, moved 0.92 Å; less sure, for the start of a reaction or of mixing)", "in the same DFT with Cr₅B₃ ending in B, Cr at 0.3 Å, B at 0.6 Å, Cr₃ at 1.2 Å, which ranks 0.23 J/m² behind: contact potential −1.00 eV and work of separation 5.44 J/m², with a bare work function of 4.83 eV for Cr₅B₃ and B–Pt nearest across (its joined cell's furthest atom, of Pt, moved 0.36 Å)", "another pair of endings ties with the first, in this ranking or in the potential's alone, so its values could have come first"], "bonding": "shortest distance across 2.03 Å (B–Pt, the film's atom first); contacts within 1.17 times their covalent radii and 0.7 Å of both atoms' shortest: B–Pt 3.2 per nm² at 2.03 Å, Cr–Pt 38.7 per nm² at 2.51–2.80 Å", "structure": {"cell_A": [[-5.566, 0.0, 0.0], [-2.783, -5.566, 0.0], [0.0, 0.0, 35.84]], "symbols": "Pt Pt Pt Pt Pt Pt Pt Pt Pt Pt Pt Pt Pt Pt Pt Pt Pt Pt Pt Pt Pt Pt Pt Pt B Cr B Cr Cr Cr B Cr B Cr B Cr Cr Cr B Cr B Cr B Cr Cr Cr B Cr B Cr B Cr Cr Cr B Cr B Cr B Cr Cr Cr B Cr", "substrate_atoms": 24, "positions_from_the_learned_potential_A": [[-4.17, -1.39, 6.73], [-5.57, -2.78, 8.64], [-4.18, -1.39, 10.6], [-5.56, -2.78, 12.57], [-4.17, -1.44, 14.53], [-5.33, -2.79, 17.13], [-1.39, -1.39, 6.73], [-2.78, -2.78, 8.64], [-1.39, -1.39, 10.6], [-2.78, -2.79, 12.57], [-1.37, -1.41, 14.53], [-2.63, -2.79, 16.58], [-4.17, -4.17, 6.73], [-2.78, -0.0, 8.64], [-4.18, -4.17, 10.6], [-5.57, -5.56, 12.55], [-4.18, -4.15, 14.56], [-5.62, -5.52, 16.47], [-6.96, -4.17, 6.73], [-0.0, -0.0, 8.64], [-6.96, -4.17, 10.6], [-5.57, -0.01, 12.56], [-6.93, -4.14, 14.52], [-5.52, -0.0, 16.41], [-5.33, -1.67, 29.11], [-3.6, -2.92, 28.96], [-4.57, -4.74, 28.78], [-6.13, -3.38, 28.27], [-8.07, -5.08, 28.31], [-1.42, -1.19, 28.02], [-5.89, -5.42, 27.88], [-4.23, -1.64, 27.34], [-2.42, -2.96, 27.08], [-4.26, -4.27, 26.71], [-0.28, -0.46, 26.43], [-7.01, -4.67, 26.04], [-2.44, -0.77, 25.89], [-6.17, -2.49, 25.76], [-4.56, -1.09, 25.32], [-3.39, -2.9, 25.02], [-5.22, -4.22, 24.71], [-3.39, -5.54, 24.38], [-1.78, -1.77, 24.09], [-3.39, -0.38, 23.65], [-5.21, -2.08, 23.53], [-7.04, -3.77, 23.41], [-3.08, -2.38, 22.97], [-4.25, -4.18, 22.67], [-7.99, -5.49, 22.35], [-1.46, -1.26, 22.04], [-5.87, -3.06, 21.73], [-4.27, -1.66, 21.29], [-2.43, -3.35, 21.17], [-6.19, -5.05, 21.03], [-4.57, -3.69, 20.63], [-3.39, -5.47, 20.3], [-2.44, -1.22, 20.03], [-6.14, -2.53, 19.69], [-7.33, -4.33, 19.34], [-3.41, -2.93, 19.05], [-5.22, -4.72, 18.82], [-4.26, -0.78, 18.65], [-3.07, -4.83, 18.26], [-1.43, -1.18, 18.13]], "relaxed_positions_A": [[-4.17, -1.39, 6.73], [-5.57, -2.78, 8.64], [-4.18, -1.39, 10.6], [-5.56, -2.78, 12.54], [-4.18, -1.45, 14.53], [-5.34, -2.78, 17.08], [-1.39, -1.39, 6.73], [-2.78, -2.78, 8.64], [-1.39, -1.39, 10.6], [-2.78, -2.79, 12.55], [-1.38, -1.42, 14.52], [-2.62, -2.77, 16.58], [-4.17, -4.17, 6.73], [-2.78, -0.0, 8.64], [-4.18, -4.17, 10.6], [-5.57, -5.57, 12.56], [-4.19, -4.14, 14.55], [-5.64, -5.54, 16.46], [-6.96, -4.17, 6.73], [-0.0, -0.0, 8.64], [-6.96, -4.17, 10.6], [-5.57, -0.01, 12.56], [-6.94, -4.14, 14.5], [-5.54, 0.0, 16.4], [-5.33, -1.65, 29.14], [-3.6, -2.91, 28.98], [-4.57, -4.73, 28.8], [-6.13, -3.37, 28.29], [-8.07, -5.06, 28.33], [-1.42, -1.17, 28.04], [-5.9, -5.41, 27.91], [-4.23, -1.63, 27.36], [-2.42, -2.95, 27.1], [-4.26, -4.26, 26.74], [-0.28, -0.45, 26.45], [-7.01, -4.66, 26.06], [-2.44, -0.76, 25.92], [-6.17, -2.47, 25.78], [-4.56, -1.08, 25.34], [-3.39, -2.89, 25.04], [-5.22, -4.21, 24.73], [-3.39, -5.53, 24.4], [-1.79, -1.76, 24.11], [-3.4, -0.37, 23.67], [-5.22, -2.06, 23.55], [-7.04, -3.76, 23.43], [-3.09, -2.37, 22.99], [-4.26, -4.16, 22.68], [-8.0, -5.49, 22.36], [-1.48, -1.25, 22.07], [-5.87, -3.05, 21.75], [-4.26, -1.67, 21.32], [-2.42, -3.37, 21.2], [-6.19, -5.03, 21.05], [-4.57, -3.68, 20.63], [-3.36, -5.45, 20.31], [-2.45, -1.2, 20.05], [-6.16, -2.53, 19.7], [-7.32, -4.31, 19.32], [-3.38, -2.93, 19.07], [-5.22, -4.71, 18.82], [-4.28, -0.76, 18.65], [-3.07, -4.8, 18.25], [-1.45, -1.15, 18.16]], "largest_force_eV_per_A": 0.022}, "run_times": ["structure search with the learned potential PET-MAD and D3 (64 atoms): 131 s on 16 vCPUs (AMD EPYC).", "r²SCAN+rVV10 relaxation of a slab in our DFT code, 7 runs (24 to 64 atoms): 33 to 225 s each on 16 vCPUs (AMD EPYC).", "r²SCAN+rVV10 single point of a slab in our DFT code, 7 runs (24 to 64 atoms): 34 to 175 s each on 16 vCPUs (AMD EPYC, Intel Xeon)."]}